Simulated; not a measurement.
{"formula": "VIrGe", "space_group": "F-43m", "property": "second-order optical susceptibility", "method": {"name": "r²SCAN perturbation theory to third order, for the electrons at low frequency with the ions held", "program": "The DFT code, with our own scripts for the figures over directions", "known_error": "In our tests on CdTe, ZnGeP₂, GaAs and ZnO, whose gaps in r²SCAN are under 1.5 eV, the largest entries were 1.2, 1.2, 1.35 and 3.2 times those measured with infrared light (ZnO's by Zu et al., arXiv:2304.14532), and a smaller entry was far rougher."}, "notes": ["The response has local fields but no excitons, and keeps r²SCAN's own gap, which is about 0.5 eV on its k-mesh, though a mesh can miss the band edges.", "d is half of χ⁽²⁾, in Voigt's notation with x, y and z along a, b and c. Symmetry, and Kleinman's at low frequency, gives the entries that aren't listed, and all change sign in the inverted crystal.", "A powder's d is Kurtz and Perry's root mean square over orientations, which ignores phase matching. The largest d is a size, without its sign.", "A direction in square brackets is a lattice vector's.", "The values leave out spin–orbit coupling.", "The remaining notes are on the crystal's structure and ground state.", "In an intermetallic compound, boride, carbide or silicide of a transition metal, the gap in r²SCAN can be too wide as well as too narrow."], "values": {"powder_d_pm_per_V": 96.8, "largest_d_with_pump_and_harmonic_polarised_alike_pm_per_V": 132, "light_polarised_for_that_d": "along [111]", "d_pm_per_V": {"d14": 115}, "refractive_index": 5.038, "miller_ratio_pm_per_V": 0.007}, "structure": {"cell": {"a": 5.797}, "sites": [["V", "4a", 0, 0, 0], ["Ir", "4c", 0.25, 0.25, 0.25], ["Ge", "4b", 0.5, 0.5, 0.5]], "relaxed_in": "r²SCAN", "starting_structure": "a calculated one from the Alexandria database"}, "ground_state": {"method": "r²SCAN", "program": "dft", "energy_above_hull_meV_per_atom": 0, "magnetic_order": "none"}, "notes_on_the_results": {"notes": ["Miller's ratio is the powder's d over the cube of the mean linear susceptibility. The run bounds its own numerical error at 0.26 pm/V in an entry of d."]}, "run_times": {"this_property": ["r²SCAN DFPT Raman tensors and χ⁽²⁾ with their ground state (3 atoms, 6×6×6 k-mesh, 10×10×10 k-mesh for the density and further k-points of its own for the field's response): 25 s on 16 vCPUs (AMD EPYC)."]}}